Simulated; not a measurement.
{"formula": "HgIn4P4S", "space_group": "R3m", "property": "point defect", "of": {"defect": "Ni on In's site", "site": ["In", "3a", 0, 0, 0.3976]}, "method": {"name": "HSE06 supercell at one k-point, with the atoms held where r²SCAN+rVV10 left them after a search in PBEsol, and corrected for its size", "program": "VASP 6.6.1, with our DFT code for the band gap and the permittivities, and pydefect 0.10.1 for the correction", "known_error": "Twelve levels of V to Ni in five semiconductors, none an oxide or halide, lay 0.2 eV too near the valence band on average and up to 0.75."}, "notes": ["Charges from +1 to −3 were calculated, in a supercell of 70 atoms whose images lie 11.0 Å apart. There, at one mean-value k-point, away from Γ, VASP relaxed 26 defect structures with PBEsol, and then, with r²SCAN+rVV10, the best at each charge that the defect held. A relaxation stops, often at its first step in the second functional, once it is predicted to gain under 4 meV more in the first or 8 meV in the second, and that gain is counted. One that runs out of steps may have up to 50 meV left. The size correction (after Kumagai and Oba) uses a static permittivity of 13.1 to 15.1 by axis. Of three sites it is on the one that is lowest at a charge of −1, by 0.03 and 0.04 eV in PBEsol. Its other charges were started only there, and on another site its levels may differ. Of the four sites that In has, only three were calculated.", "Where Ni has a partly filled d or f shell, its levels are less sure, since its structures and spins come from semilocal functionals, and a hybrid too can misplace such a shell.", "Only the nearest neighbours are listed, so longer bonds may be left out.", "The remaining notes are on the crystal's structure and ground state.", "Without spin–orbit coupling, a narrow gap in r²SCAN+rVV10 of a compound of Sb, Te, Hg or Tl can be too wide as well as too narrow."], "caution": "Some of these results are doubtful; see the notes after them.", "values": {"host_band_gap_eV": 1.17, "stable_charges": [0, -1], "transition_levels": [{"charges": "0/-1", "above_valence_band_eV": 0.35, "below_conduction_band_eV": 0.82}]}, "structure": {"cell": {"a": 4.158, "c": 51.099}, "sites": [["Hg", "3a", 0, 0, 0], ["In", "3a", 0, 0, 0.1974], ["In", "3a", 0, 0, 0.3976], ["In", "3a", 0, 0, 0.5969], ["In", "3a", 0, 0, 0.7975], ["P", "3a", 0, 0, 0.0481], ["P", "3a", 0, 0, 0.2474], ["P", "3a", 0, 0, 0.4477], ["P", "3a", 0, 0, 0.8475], ["S", "3a", 0, 0, 0.6455]], "relaxed_in": "r²SCAN+rVV10", "starting_structure": "a calculated one, made by putting other elements into a structure from the Materials Project or the Crystallography Open Database and relaxing it with the learned potential PET-OMat"}, "ground_state": {"method": "r²SCAN+rVV10", "program": "our DFT code", "energy_above_hull_meV_per_atom": 26, "magnetic_order": "none"}, "notes_on_the_results": {"notes": ["VASP then ran HSE06 on four of the defect's structures and on the perfect cell, with the atoms held. Those are the states that were stable in r²SCAN or might become so, with any other spin that lay lowest in PBEsol but that neither of the two could hold, and the hybrid hasn't tested any other charge. The valence-band top is the perfect cell's highest level, moved by r²SCAN's step from its k-point to the true top, and the gap of 1.2 eV is HSE06's by our DFT code. These values leave out spin–orbit coupling, which narrows the ground state's gap by 0.04 eV.", "As the Fermi level rises through the gap, the defect's charge goes from 0 to −1. (0/−1) lies 0.35 eV above the valence-band top and 0.82 eV below the conduction-band bottom. No positive state was found to be stable in the gap (though the crossing (+1/0) lies only 0.07 eV inside the valence band).", "Counting from the valence-band top, the study from r²SCAN+rVV10's energies, in the same gap, has (+1/0) at 0.19 eV; (0/−1) at 0.57 eV.", "At a charge of −1, with two unpaired electrons and 81% of the atoms' spin on one Ni, it has 4 P at 2.28 Å, where In had 4 P at 2.54 Å. At a charge of 0, with three unpaired electrons and 62% of the atoms' spin on one Ni, it has 4 P at 2.25 Å, where In had 4 P at 2.54 Å.", "In r²SCAN another spin lay about as low at a charge of 0. The hybrid may not have been run with that spin, so such a charge may be more stable than it seems here."]}, "run_times": {"this_property": ["Our DFT code, r²SCAN single point, 2 runs (10 atoms): 12 s (49 k-points) and 19 s (196 k-points) on 4 vCPUs (AMD EPYC).", "Our DFT code, r²SCAN single point with band energies, 2 runs (10 atoms, 121 k-points): 11 s (bands at 3 k-points) and 28 s (bands at 72 k-points) on 4 vCPUs (AMD EPYC).", "Our DFT code, HSE06 single point with band energies (10 atoms, 100 k-points, bands at 1 k-point): 29 min on 16 vCPUs (AMD EPYC).", "Our DFT code, r²SCAN single point with band energies (10 atoms, 100 k-points, bands at 4 k-points): 9 s on 4 vCPUs (AMD EPYC).", "Our DFT code, r²SCAN DFPT Γ-point phonons, permittivity and Born charges with their ground state (10 atoms, 121 k-points, 800-point k-mesh for the density and further k-points of its own for the field's response): 1.8 min on 16 vCPUs (AMD EPYC).", "pydefect, finite-size charge corrections, 30 runs: 2 to 6 s each on 4 vCPUs, summing to 96 s.", "Its runs, timed or not, include those on the perfect crystal, and the semilocal search for the defect's structures."]}}